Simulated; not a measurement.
{"formula": "SrBi2Al2O7", "space_group": "R32", "property": "effective masses", "method": {"name": "r²SCAN without spin–orbit coupling or phonons, as the bare bands' conductivity masses, averaged over each edge's carriers at 300 K", "program": "The DFT code and BoltzTraP2 26.3.1", "known_error": "We have no test on bands as narrow as its holes', whose masses depend strongly on the functional, and whose real carriers often hop as small polarons, while in our tests the electrons' masses of 12 semiconductors were 8% off HSE06's."}, "notes": ["A carrier's mass is the harmonic mean over directions.", "The distance to the next band is the least at one k-point, among the states within 0.1 eV of the edge.", "Spin–orbit coupling on its heavy atoms can change the masses markedly.", "Values are capped at 50 mₑ. A heavier mass is only rough, and the interpolation's noise can make it far too light.", "Coordinates of k are in the reciprocal axes of the conventional cell.", "The remaining notes are on the crystal's structure and ground state.", "With spin–orbit coupling a gap in r²SCAN is usually too narrow, so it needn't be nearer the real one than the gap without."], "caution": "Some of these results are doubtful; see the notes after them.", "values": {"electron_mass_mₑ": 0.9, "electron_masses_by_direction_mₑ": {"in the ab plane": 0.6, "along c": "over 50"}, "electron_density_of_states_mass_mₑ": 3.5, "effective_density_of_conduction_states_at_300_K_per_cm3": 1.6e+20, "conduction_bottom_at": "near k = (0.34, 0.34, 0)", "distance_to_the_next_conduction_band_eV": 1.14, "hole_mass_mₑ": 13, "hole_masses_by_direction_mₑ": {"in the ab plane": 17, "along c": 8.3}, "hole_density_of_states_mass_mₑ": 21, "effective_density_of_valence_states_at_300_K_per_cm3": 2.4e+21, "valence_top_at": "near k = (0.29, 0.29, 0)", "distance_to_the_next_valence_band_eV": 0.0}, "structure": {"cell": {"a": 5.433, "c": 23.368}, "sites": [["Sr", "3a", 0, 0, 0], ["Bi", "6c", 0, 0, 0.2178], ["Al", "6c", 0, 0, 0.4254], ["O", "3b", 0, 0, 0.5], ["O", "18f", 0.0094, 0.3777, 0.0681]], "relaxed_in": "r²SCAN", "starting_structure": "a calculated one from the Open Quantum Materials Database"}, "ground_state": {"method": "r²SCAN", "program": "dft", "energy_above_hull_meV_per_atom": 63, "magnetic_order": "none"}, "notes_on_the_results": {"notes": ["Electrons, whose edge lies at a point near k = (0.34, 0.34, 0): 0.60 mₑ in the ab plane and 120 along c, with a harmonic mean of 0.90. Their density-of-states mass, with all bands and valleys, is 3.48 mₑ. At the edge's own wavevector, the next band lies 1.43 eV higher. Among the states within 0.1 eV of the edge, that vertical distance falls to about 1.14 eV.", "HSE06 puts the conduction bottom near k = (0.33, 0.34, 0.1), so the electrons' masses may differ from these.", "HSE06 puts the valence top at Γ, so the holes' masses may differ from these.", "The remaining notes are on the crystal's structure and ground state.", "Without spin–orbit coupling, a wide gap in r²SCAN of an oxide of Bi is typically within about 10% of the measured edge of absorption."]}, "run_times": {"this_property": ["r²SCAN single point with band energies, 2 runs (12 atoms, 49 k-points): 5 s (bands at 2 k-points) and 12 s (bands at 35 k-points) on 4 vCPUs (AMD EPYC).", "r²SCAN single point with band energies, 4 runs (12 atoms, 49 k-points): from 13 s (bands at 210 k-points) to 22 s (bands at 320 k-points) on 16 vCPUs, summing to 70 s.", "BoltzTraP2, band interpolation and Boltzmann transport (12 atoms, 5 bands, 461 irreducible k-points): 5 s on 4 vCPUs (AMD EPYC).", "Together these used 20 vCPU-minutes."]}}